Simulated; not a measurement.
{"material": "P6₃/mmc Hf(0001) on P-3m1 NiTe₂(0001)", "family": "joints between two conductors", "design": {"substrate": "NiTe2", "film": "Hf", "fit": 1}, "method": "One abrupt interface between two stoichiometric slabs in vacuum, at 0 K, with the film strained to the substrate. Indices are on the axes of each space group's standard setting. Each crystal was relaxed beforehand in r²SCAN+rVV10 in VASP. The learned potential PET-MAD ranked its faces and endings, and with D3 chose the arrangement, and but for magnetic metals and some other magnets set the film's thinning and inner displacements and each slab's far face, which DFT holds as they are. r²SCAN+rVV10 in our DFT code (PAW, 480 eV, dipole correction) relaxed up to 6 Å on each side of the interface, and the same atoms of each slab alone, for up to three pairs of endings. The values are those of the pair with the highest work of separation less the cost of its two cuts, which is the potential's less what the bare slabs gain in DFT.", "check_against_measurements": {"summary": "The works were compared with published values for 30 pairs. The 6 pairs of solid elements, whose values rest on estimated surface energies, were 0.27 J/m² off (root mean square), but the 24 of a metal on a carbide, nitride or boride, mostly measured as liquid drops and then raised by 28% (the median by which the solid metals' calculated surface energies exceed their liquids' measured surface tensions), were 1.3 J/m² too high on average, and their differences hardly beat predicting none (1.15 against 1.26 J/m²). The work functions of 41 faces, nearly all of elements, were 0.31 eV off, and 0.11 eV too low on average. Works between other compounds, and the distance, are unchecked. About a fifth of the library was added after this comparison: most of its magnets, ordered alloys and semimetals, every crystal of over 24 atoms, and those with Pr, Nd or a noble gas.", "properties": {"work of separation": {"bar": "missed, with an error in a change of 1.18 J/m², against a bar of 0.45 and 1.44 for predicting no change", "least_change_taken_as_resolved": "1.45 J/m²"}, "contact potential": {"bar": "missed, with an error in a change of 0.41 eV, against a bar of 0.30 and 0.82 for predicting no change", "least_change_taken_as_resolved": "0.45 eV"}}}, "warnings": ["Nothing tests how far the two crystals would react in time, or whether this interface could be grown. Other faces, endings or oxygen contents can give very different values."], "substrate": {"formula": "NiTe2", "space_group": "P-3m1", "lattice_lengths_A": [3.849, 3.849, 5.288], "face": "(0001)", "cells_in_the_ending": 1, "outer_planes_before_relaxing": "Te, Ni at 1.3 Å, Te at 2.6 Å", "on_the_relaxed_bare_face": "each element's outermost atom lies at a depth of 0.0 Å for Te and 1.3 Å for Ni", "bare_work_function_eV": 4.69}, "film": {"formula": "Hf", "space_group": "P6_3/mmc", "lattice_lengths_A": [3.183, 3.183, 5.022], "face": "(0001)", "cells_in_the_ending": 1, "outer_planes_before_relaxing": "Hf, Hf at 2.5 Å", "note": "The lattice lengths are the unstrained crystal's, and the bare levels the strained film's.", "bare_work_function_eV": 4.6}, "fit": "13 cells of Hf(0001) on 9 of NiTe₂(0001), with [2-750] along [11-20], in 115.5 Å² and 146 atoms; the film is strained by +0.6% and +0.6% in the plane and −0.2% along its normal", "values": {"work_of_separation_J_per_m2": 2.52, "shortest_distance_across_A": 2.78, "contact_potential_eV": -0.09}, "standard_errors": {}, "definitions": {"work_of_separation_J_per_m2": "The energy to part the interface into two relaxed slabs, with the film still strained.", "shortest_distance_across_A": "The shortest distance between an atom of the substrate and one of the film.", "contact_potential_eV": "The film's work function less the substrate's, on the bare faces that join."}, "search": ["the learned potential PET-MAD, with D3's dispersion, relaxed 32 placings, and has a work of separation of 2.58 J/m² for this one", "NiTe₂ ends, before relaxing and in one cell of its face, in Te, Ni at 1.3 Å, Te at 2.6 Å", "Hf ends, before relaxing and in one cell of its face, in Hf, Hf at 2.5 Å"], "other_endings": [], "bonding": "shortest distance across 2.78 Å (Hf–Te, the film's atom first); contacts within 1.17 times their covalent radii and 0.7 Å of both atoms' shortest: Hf–Te 21.7 per nm² at 2.78–3.34 Å", "structure": {"cell_A": [[11.547, 0.0, 0.0], [-5.774, 10.0, 0.0], [0.0, 0.0, 40.32]], "symbols": "Te Ni Te Te Ni Te Te Ni Te Te Ni Te Te Ni Te Te Ni Te Te Ni Te Te Ni Te Te Ni Te Te Ni Te Te Ni Te Te Ni Te Te Ni Te Te Ni Te Te Ni Te Te Ni Te Te Ni Te Te Ni Te Te Ni Te Te Ni Te Te Ni Te Te Ni Te Te Ni Te Te Ni Te Te Ni Te Te Ni Te Te Ni Te Hf Hf Hf Hf Hf Hf Hf Hf Hf Hf Hf Hf Hf Hf Hf Hf Hf Hf Hf Hf Hf Hf Hf Hf Hf Hf Hf Hf Hf Hf Hf Hf Hf Hf Hf Hf Hf Hf Hf Hf Hf Hf Hf Hf Hf Hf Hf Hf Hf Hf Hf Hf Hf Hf Hf Hf Hf Hf Hf Hf Hf Hf Hf Hf Hf", "substrate_atoms": 81, "positions_from_the_learned_potential_A": [[1.92, 1.11, 7.29], [5.77, 9.99, 8.62], [-0.0, 2.22, 9.9], [1.92, 1.11, 12.63], [0.0, 0.0, 13.93], [-0.0, 2.22, 15.24], [1.81, 1.13, 17.93], [5.73, 9.93, 19.27], [-0.33, 2.06, 20.88], [-0.0, 4.44, 7.29], [9.62, 3.33, 8.62], [-1.93, 5.55, 9.9], [-0.0, 4.44, 12.63], [-1.92, 3.33, 13.93], [-1.92, 5.56, 15.24], [-0.05, 4.35, 17.88], [9.62, 3.23, 19.12], [-1.73, 5.88, 20.78], [-1.92, 7.77, 7.29], [7.7, 6.66, 8.62], [-3.85, 8.88, 9.9], [-1.92, 7.78, 12.63], [-3.85, 6.67, 13.93], [-3.85, 8.89, 15.24], [-1.85, 7.88, 17.93], [-3.76, 6.66, 19.28], [-3.85, 8.89, 20.63], [5.77, 1.11, 7.29], [-1.92, 9.99, 8.62], [3.85, 2.22, 9.9], [5.77, 1.11, 12.63], [3.85, 0.0, 13.93], [3.85, 2.22, 15.24], [5.65, 1.2, 17.91], [3.81, 0.08, 19.28], [3.48, 2.22, 20.78], [3.85, 4.44, 7.29], [1.93, 3.33, 8.62], [1.92, 5.55, 9.9], [3.85, 4.44, 12.63], [1.92, 3.33, 13.93], [1.92, 5.56, 15.24], [3.97, 4.45, 17.89], [1.94, 3.38, 19.05], [1.93, 5.56, 20.38], [1.92, 7.77, 7.29], [0.0, 6.66, 8.62], [-0.0, 8.88, 9.9], [1.92, 7.78, 12.63], [-0.0, 6.67, 13.93], [-0.0, 8.89, 15.24], [1.87, 7.88, 17.89], [0.04, 6.64, 19.05], [0.03, 9.25, 20.88], [9.62, 1.11, 7.29], [1.93, 9.99, 8.62], [7.7, 2.22, 9.9], [9.62, 1.11, 12.63], [7.7, 0.0, 13.93], [7.7, 2.22, 15.24], [9.61, 0.96, 17.91], [7.61, 0.07, 19.13], [7.7, 2.23, 20.63], [7.7, 4.44, 7.29], [5.77, 3.33, 8.62], [5.77, 5.55, 9.9], [7.7, 4.44, 12.63], [5.77, 3.33, 13.93], [5.77, 5.56, 15.24], [7.84, 4.52, 17.91], [5.88, 3.39, 19.12], [6.09, 5.35, 20.89], [5.77, 7.77, 7.29], [3.85, 6.66, 8.62], [3.85, 8.88, 9.9], [5.77, 7.78, 12.63], [3.85, 6.67, 13.93], [3.85, 8.89, 15.24], [5.83, 7.67, 17.93], [3.81, 6.66, 19.05], [4.04, 8.57, 20.79], [1.93, 5.55, 33.03], [2.38, 3.75, 30.61], [1.93, 5.55, 28.06], [2.4, 3.76, 25.59], [1.92, 5.55, 23.17], [-0.29, 7.86, 33.03], [0.15, 6.06, 30.61], [-0.29, 7.86, 28.06], [0.14, 6.03, 25.59], [-0.4, 7.6, 23.08], [-1.18, 4.78, 33.03], [-0.73, 2.99, 30.61], [-1.18, 4.78, 28.06], [-0.69, 2.9, 25.55], [-1.08, 4.55, 23.13], [3.26, 0.16, 33.03], [-2.07, 8.37, 30.61], [3.26, 0.17, 28.06], [-2.12, 8.37, 25.45], [3.38, 0.11, 22.89], [-3.4, 7.09, 33.03], [-2.95, 5.29, 30.61], [-3.4, 7.09, 28.06], [-2.91, 5.33, 25.49], [-3.51, 7.02, 22.88], [7.26, 4.01, 33.03], [7.7, 2.22, 30.61], [7.26, 4.01, 28.06], [7.7, 2.21, 25.56], [7.32, 3.96, 23.1], [1.04, 2.47, 33.03], [1.49, 0.68, 30.61], [1.04, 2.47, 28.06], [1.51, 0.64, 25.46], [1.32, 2.51, 23.07], [5.93, 9.39, 33.03], [6.37, 7.6, 30.61], [5.93, 9.4, 28.06], [6.39, 7.64, 25.46], [5.92, 9.52, 22.89], [5.04, 6.32, 33.03], [5.48, 4.52, 30.61], [5.04, 6.32, 28.06], [5.53, 4.61, 25.55], [4.86, 6.55, 23.07], [4.15, 3.24, 33.03], [4.6, 1.45, 30.61], [4.15, 3.24, 28.06], [4.54, 1.48, 25.48], [4.3, 3.46, 23.13], [9.48, 1.7, 33.03], [4.15, 9.91, 30.61], [9.48, 1.7, 28.06], [4.15, 9.86, 25.49], [9.4, 1.67, 23.09], [2.82, 8.63, 33.03], [3.26, 6.83, 30.61], [2.82, 8.63, 28.06], [3.24, 6.86, 25.58], [2.56, 8.66, 23.13], [6.37, 0.93, 33.03], [1.04, 9.14, 30.61], [6.37, 0.94, 28.06], [0.93, 9.15, 25.54], [6.38, 1.03, 23.09]], "relaxed_positions_A": [[1.92, 1.11, 7.29], [5.77, 9.99, 8.62], [-0.0, 2.22, 9.9], [1.92, 1.11, 12.63], [0.0, 0.0, 13.93], [0.0, 2.22, 15.24], [1.79, 1.1, 17.92], [5.72, 9.92, 19.26], [-0.31, 2.07, 20.85], [-0.0, 4.44, 7.29], [9.62, 3.33, 8.62], [-1.93, 5.55, 9.9], [0.0, 4.44, 12.63], [-1.92, 3.33, 13.93], [-1.92, 5.56, 15.24], [-0.02, 4.38, 17.87], [9.64, 3.25, 19.14], [-1.74, 5.84, 20.75], [-1.92, 7.77, 7.29], [7.7, 6.66, 8.62], [-3.85, 8.88, 9.9], [-1.92, 7.78, 12.63], [-3.85, 6.67, 13.93], [-3.85, 8.89, 15.24], [-1.87, 7.9, 17.93], [-3.76, 6.67, 19.26], [-3.86, 8.88, 20.7], [5.77, 1.11, 7.29], [-1.92, 9.99, 8.62], [3.85, 2.22, 9.9], [5.77, 1.11, 12.63], [3.85, 0.0, 13.93], [3.85, 2.22, 15.24], [5.67, 1.23, 17.93], [3.8, 0.08, 19.27], [3.48, 2.23, 20.76], [3.85, 4.44, 7.29], [1.93, 3.33, 8.62], [1.92, 5.55, 9.9], [3.85, 4.44, 12.63], [1.92, 3.33, 13.93], [1.92, 5.56, 15.24], [3.93, 4.44, 17.86], [1.91, 3.36, 19.06], [1.92, 5.55, 20.42], [1.92, 7.77, 7.29], [0.0, 6.66, 8.62], [-0.0, 8.88, 9.9], [1.92, 7.78, 12.63], [0.0, 6.67, 13.93], [0.0, 8.89, 15.24], [1.89, 7.83, 17.88], [0.03, 6.67, 19.07], [0.01, 9.23, 20.84], [9.62, 1.11, 7.29], [1.93, 9.99, 8.62], [7.7, 2.22, 9.9], [9.62, 1.11, 12.63], [7.7, 0.0, 13.93], [7.7, 2.22, 15.24], [9.57, 0.97, 17.93], [7.62, 0.03, 19.15], [7.7, 2.22, 20.77], [7.7, 4.44, 7.29], [5.77, 3.33, 8.62], [5.77, 5.55, 9.9], [7.7, 4.44, 12.63], [5.77, 3.33, 13.93], [5.77, 5.56, 15.24], [7.86, 4.48, 17.92], [5.86, 3.39, 19.13], [6.05, 5.36, 20.84], [5.77, 7.77, 7.29], [3.85, 6.66, 8.62], [3.85, 8.88, 9.9], [5.77, 7.78, 12.63], [3.85, 6.67, 13.93], [3.85, 8.89, 15.24], [5.84, 7.67, 17.92], [3.84, 6.63, 19.07], [4.01, 8.59, 20.74], [1.92, 5.55, 33.01], [2.36, 3.75, 30.6], [1.92, 5.55, 28.04], [2.4, 3.75, 25.59], [1.92, 5.54, 23.21], [-0.3, 7.85, 33.01], [0.14, 6.06, 30.6], [-0.3, 7.86, 28.04], [0.12, 6.03, 25.59], [-0.35, 7.64, 23.11], [-1.19, 4.78, 33.01], [-0.75, 2.98, 30.6], [-1.19, 4.78, 28.04], [-0.69, 2.93, 25.56], [-1.08, 4.59, 23.14], [3.25, 0.16, 33.01], [-2.08, 8.37, 30.6], [3.25, 0.16, 28.04], [-2.12, 8.37, 25.44], [3.35, 0.14, 22.92], [-3.41, 7.08, 33.01], [-2.97, 5.29, 30.6], [-3.41, 7.09, 28.04], [-2.93, 5.32, 25.48], [-3.47, 7.01, 22.92], [7.25, 4.01, 33.01], [7.69, 2.21, 30.6], [7.25, 4.01, 28.04], [7.69, 2.22, 25.58], [7.26, 3.96, 23.15], [1.03, 2.47, 33.01], [1.47, 0.68, 30.6], [1.03, 2.47, 28.04], [1.5, 0.64, 25.45], [1.25, 2.52, 23.11], [5.91, 9.39, 33.01], [6.36, 7.6, 30.6], [5.91, 9.4, 28.04], [6.39, 7.64, 25.44], [5.89, 9.49, 22.92], [5.02, 6.32, 33.01], [5.47, 4.52, 30.6], [5.03, 6.32, 28.04], [5.5, 4.6, 25.55], [4.88, 6.48, 23.11], [4.14, 3.24, 33.01], [4.58, 1.44, 30.6], [4.14, 3.24, 28.04], [4.54, 1.46, 25.48], [4.26, 3.42, 23.14], [9.47, 1.7, 33.01], [4.14, 9.91, 30.6], [9.47, 1.7, 28.04], [4.15, 9.86, 25.48], [9.43, 1.72, 23.15], [2.8, 8.62, 33.01], [3.25, 6.83, 30.6], [2.81, 8.63, 28.04], [3.23, 6.86, 25.59], [2.6, 8.62, 23.14], [6.36, 0.93, 33.01], [1.03, 9.14, 30.6], [6.36, 0.93, 28.04], [0.96, 9.12, 25.56], [6.4, 0.96, 23.15]], "largest_force_eV_per_A": 0.02}, "run_times": ["structure search with the learned potential PET-MAD and D3 (146 atoms): 140 s on 16 vCPUs (AMD EPYC).", "r²SCAN+rVV10 relaxation of a slab in our DFT code, 3 runs (65 to 146 atoms): 82 to 819 s each on 16 vCPUs (AMD EPYC, Intel Xeon).", "r²SCAN+rVV10 single point of a slab in our DFT code (146 atoms): 352 s on 60 vCPUs (AMD EPYC).", "r²SCAN+rVV10 single point of a slab in our DFT code, 2 runs (65 to 81 atoms): 132 to 216 s each on 16 vCPUs (AMD EPYC)."]}